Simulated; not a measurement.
{"formula": "Sr2Rh5Sn4", "space_group": "Fmmm", "property": "Bader charges", "method": {"name": "r²SCAN, with Bader's analysis of the density", "program": "our DFT code", "known_error": "In our tests on over 100 crystals, our DFT code's and VASP's mean charges of an element differed by 0.01 e in the median, and by about 0.3 e at most, in perchlorates, where our DFT code's match a calculation with all the electrons."}, "notes": ["Sites are numbered by element in the order of the structure's list, and are given only where an element's atoms differ by 0.05 e or more.", "A Bader charge is not an oxidation state: in a salt it's usually smaller, and in an alloy it also counts how the atoms share the space.", "Our own script averages the atoms' charges, and gives any maximum of the density on a bond between two like atoms of a non-metal or metalloid to those atoms.", "Electrons between the atoms, as in an electride, count as an atom's unless the density has a maximum there.", "The values leave out spin–orbit coupling."], "values": {"mean_charges_e": {"Sr": 1.43, "Rh": -0.83, "Sn": 0.32}, "charges_of_unlike_sites_e": {"Rh1": -0.81, "Rh2": -0.77, "Rh3": -0.89}, "mean_basin_volumes_Å3": {"Sr": 19.8, "Rh": 23.2, "Sn": 21.7}}, "structure": {"cell": {"a": 6.014, "b": 10.368, "c": 15.543}, "sites": [["Sr", "8i", 0, 0, 0.3762], ["Rh", "4a", 0, 0, 0], ["Rh", "8e", 0.25, 0.25, 0], ["Rh", "8f", 0.25, 0.25, 0.25], ["Sn", "16m", 0, 0.162, 0.1282]], "relaxed_in": "r²SCAN", "starting_structure": "a calculated one from the Alexandria database"}, "ground_state": {"method": "r²SCAN", "program": "our DFT code", "energy_above_hull_meV_per_atom": 32, "magnetic_order": "none"}, "run_times": {"this_property": ["Our DFT code, r²SCAN single point with Bader charges (11 atoms, 384 k-points): 38 s on 4 vCPUs (AMD EPYC)."]}}